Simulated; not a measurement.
{"formula": "Sr2TaMoO6", "space_group": "I4/m", "property": "phonon spectrum", "method": {"name": "harmonic phonons by finite displacements in r²SCAN+U", "program": "Our DFT code for the forces and phonopy 4.13 for the interpolation, with our own scripts for the force constants and sums", "known_error": "In our tests of r²SCAN, 11 of 136 crystals with a measured structure had an imaginary mode, and in 7 crystals whose lowest mode was at 20i to 73i cm⁻¹, VASP's lay within 9 cm⁻¹ of it."}, "notes": ["The force constants are from frozen waves at 4 distinct wavevectors, on a superlattice that is at least 11 Å across.", "The LO–TO splitting is from Born charges and ε∞ found by perturbation theory in our DFT code with PBEsol+U, on the crystal as relaxed in PBEsol+U, with a U of 4.38 eV on Mo, so the longitudinal modes and the highest frequency are less sure than the rest.", "The zone's boundary is listed only where a wave doubles the cell.", "The dispersion's lines are in the reciprocal axes of the conventional cell, and run from Γ up to the wave that doubles the primitive cell. A point with * is interpolated, which is least sure for the lowest branches, and can make a real mode imaginary. At ζ = 0 the longitudinal modes have their shift for that direction. A mode with * that lies below the lowest calculated one may be the interpolation's own error.", "A negative frequency is an imaginary one.", "Wavevectors q are in the reciprocal axes of the conventional cell.", "The values leave out spin–orbit coupling.", "The remaining notes are on the crystal's structure and ground state.", "The gap in r²SCAN+U may be too narrow, but a U on Mo or W can also open a gap in a crystal that is really a metal.", "r²SCAN+U can choose the wrong magnetic order, or give one to a crystal that really has none."], "caution": "Some of these results are doubtful; see the notes after them.", "values": {"has_imaginary_modes": true, "most_imaginary_frequency_cm-1": -53, "most_imaginary_at": "Γ", "highest_frequency_cm-1": 838, "optical_frequencies_at_gamma_cm-1": [-53, -53, 120, 120, 135, 135, 142, 150, 220, 252, 252, 266, 266, 267, 301, 314, 314, 324, 397, 397, 405, 565, 565, 585, 658, 670, 834], "frequencies_at_zone_boundary_cm-1": {"q = (1/2, 1/2, 0)": [-42, 83, 95, 99, 100, 121, 132, 133, 141, 152, 205, 218, 236, 242, 248, 285, 309, 315, 344, 344, 360, 368, 427, 433, 557, 563, 579, 670, 765, 825], "q = (1/2, 0, 1/2)": [79, 90, 92, 97, 105, 112, 143, 160, 164, 172, 175, 209, 227, 242, 245, 273, 281, 293, 310, 337, 389, 392, 414, 435, 617, 618, 628, 635, 768, 821], "q = (0, 0, 1)": [83, 83, 87, 87, 104, 125, 125, 143, 154, 205, 205, 212, 212, 220, 228, 300, 300, 306, 346, 346, 349, 349, 432, 440, 561, 561, 574, 662, 774, 823]}, "dispersion_cm-1": {"(ζ, 0, 0)": {"ζ = 0": [-53, -53, 0, 0, 0, 120, 135, 135, 142, 143, 150, 220, 252, 257, 266, 267, 278, 301, 314, 324, 394, 397, 397, 405, 565, 585, 658, 670, 729, 834], "ζ = 1/2*": [80, 80, 93, 96, 110, 119, 140, 151, 159, 161, 169, 194, 225, 248, 274, 283, 285, 304, 319, 329, 377, 384, 426, 427, 594, 615, 619, 645, 769, 836], "ζ = 1": [83, 83, 87, 87, 104, 125, 125, 143, 154, 205, 205, 212, 212, 220, 228, 300, 300, 306, 346, 346, 349, 349, 432, 440, 561, 561, 574, 662, 774, 823]}, "(ζ, ζ, 0)": {"ζ = 0": [-53, -53, 0, 0, 0, 120, 135, 135, 142, 143, 150, 220, 252, 257, 266, 267, 278, 301, 314, 324, 394, 397, 397, 405, 565, 585, 658, 670, 729, 834], "ζ = 1/6*": [-57, 53, 58, 76, 84, 120, 127, 133, 138, 148, 150, 213, 246, 265, 271, 272, 281, 297, 310, 321, 396, 400, 405, 406, 569, 589, 644, 674, 746, 836], "ζ = 1/4*": [-55, 71, 76, 102, 113, 119, 120, 131, 148, 153, 158, 206, 239, 261, 266, 279, 295, 300, 308, 319, 392, 398, 413, 413, 569, 590, 621, 677, 758, 835], "ζ = 1/2": [-42, 83, 95, 99, 100, 121, 132, 133, 141, 152, 205, 218, 236, 242, 248, 285, 309, 315, 344, 344, 360, 368, 427, 433, 557, 563, 579, 670, 765, 825]}, "(0, 0, ζ)": {"ζ = 0": [-53, -53, 0, 0, 0, 120, 120, 135, 135, 142, 164, 220, 252, 252, 266, 266, 275, 301, 314, 314, 397, 397, 405, 411, 565, 565, 658, 670, 740, 834], "ζ = 1/2*": [59, 59, 92, 92, 116, 117, 117, 124, 146, 146, 169, 215, 234, 242, 242, 287, 287, 303, 306, 306, 392, 392, 420, 425, 563, 563, 633, 660, 763, 820], "ζ = 1": [83, 83, 87, 87, 104, 125, 125, 143, 154, 205, 205, 212, 212, 220, 228, 300, 300, 306, 346, 346, 349, 349, 432, 440, 561, 561, 574, 662, 774, 823]}}, "density_of_states": {"bin_width_cm-1": 50, "percent_of_modes": [1, 12, 15, 9, 9, 11, 9, 7, 7, 0, 0, 6, 5, 2, 0, 3, 3], "percent_imaginary": 0.4}, "mean_frequency_cm-1": null, "zero_point_energy_meV_per_atom": null, "vibrational_entropy_J_per_K_mol_atoms": null, "isochoric_heat_capacity_J_per_K_mol_atoms": null}, "structure": {"cell": {"a": 5.674, "c": 8.161}, "sites": [["Sr", "4d", 0, 0.5, 0.25], ["Ta", "2a", 0, 0, 0], ["Mo", "2b", 0, 0, 0.5], ["O", "4e", 0, 0, 0.2428], ["O", "8h", 0.194, 0.2902, 0]], "relaxed_in": "r²SCAN+U (U = 2.7 eV on Mo)", "starting_structure": "a calculated one, made by putting other elements into a structure from the Materials Project or the Crystallography Open Database and relaxing it with the learned potential PET-OMat"}, "ground_state": {"method": "r²SCAN+U", "program": "our DFT code", "energy_above_hull_meV_per_atom": 0, "magnetic_order": "antiferromagnetic"}, "notes_on_the_results": {"notes": ["There are imaginary modes at 2 of the 4 wavevectors that were calculated. The lowest calculated mode is 53i cm⁻¹ at Γ. It has 89% of its kinetic energy on O and 11% on Sr. O moves furthest. So the crystal would distort at 0 K, unless zero-point motion prevents it. Heat can make such a structure stable, which harmonic phonons can't show.", "The optical frequencies at Γ are without the shift of the longitudinal modes, which takes none above the highest.", "The sums over the modes don't count as values, since they need every mode to be real. With every imaginary mode, which is 0.4% of all, taken as a real one of the same size, the sums over the zone give a mean frequency of 314 cm⁻¹, a zero-point energy of 58.4 meV per atom, and at 298 K an entropy of 23.3 and a heat capacity of 20.0 J/(K·mol of atoms). The lowest gap in the spectrum runs from 440 to 557 cm⁻¹.", "The forces are those of its calculated antiferromagnetic order at 0 K.", "The remaining notes are on the crystal's structure and ground state.", "The lowest calculated mixture of competing phases rests on the fitted energy of Mo, with which that metal's compounds are usually off by 0.1 eV for each of its atoms, and seldom by over 0.3. Alloys and other metal-rich compounds of Mo are left out in r²SCAN+U, and one of them might lower the mixture."]}, "run_times": {"this_property": ["Our DFT code, r²SCAN+U single point, 47 runs (spin-polarised): from 12 s (20 atoms, 108 k-points) to 66 s (40 atoms, 54 k-points) on 16 vCPUs (AMD EPYC), summing to 31 min.", "Our DFT code, PBEsol+U single point, 2 runs (20 atoms, spin-polarised): 7 s (36 k-points) and 15 s (150 k-points) on 4 vCPUs (AMD EPYC).", "Our DFT code, PBEsol+U relaxation (20 atoms, 36 k-points, spin-polarised, 5 steps): 8 s on 16 vCPUs (AMD EPYC).", "Our DFT code, PBEsol+U single point with band energies, 2 runs (20 atoms, 150 k-points, spin-polarised): 17 s (bands at 20 k-points) and 19 s (bands at 51 k-points) on 16 vCPUs (AMD EPYC).", "Our DFT code, PBEsol+U DFPT permittivity and Born charges with their ground state (20 atoms, 64 k-points, further k-points of its own for the field's response, spin-polarised): 47 s on 16 vCPUs (AMD EPYC).", "phonopy, phonon spectrum and thermal properties from given force constants (10 atoms): 5 s on 4 vCPUs (Intel Xeon).", "phonopy, phonon density of states from given force constants (10 atoms): 3 s on 4 vCPUs (Intel Xeon).", "phonopy, phonon dispersion from given force constants (10 atoms): 2 s on 4 vCPUs (Intel Xeon).", "Together these used 8.7 vCPU-hours."]}}